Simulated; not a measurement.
{"formula": "KCa2TcN4", "space_group": "Pmn2_1", "property": "relaxed structure and formation energy", "method": {"name": "r²SCAN", "program": "dft", "known_error": "On compounds other than oxides and halides in our tests, it missed measured formation enthalpies by 0.06 eV per atom and volumes by 1.6% on average. Its competing phases and elements may have used any of our builds. Put on one zero, their energies agreed within 0.13 meV per atom in nine of ten, but about one magnetic run in fifty ended in another state."}, "notes": ["The hull is built from a list of measured and predicted phases of these elements, in the same method. Most of those were relaxed by a learned potential and then loosely by DFT, which in a few left the potential's cell as it was.", "In our tests the cohesive energies of 22 transition metals missed by 0.4 eV per atom on average, and a compound carries its elements' errors in proportion.", "The density takes Tc's mass number as 98.", "A label such as N1 counts that element's sites, in the structure's order.", "The formation energy is relative to bcc K, fcc Ca, hcp Tc and N₂ molecules.", "Our list of phases has no other structure of this formula, so none was compared.", "One of its competing phases is an azide, and r²SCAN makes azides too stable beside N₂. In our tests without dispersion, 11 metal azides all came out below their measured formation enthalpies (Gray and Waddington, 1956, Proc. R. Soc. Lond. A 235, 106), by 0.5 to 1.1 eV for each N₃ group. So an azide can seem stable though the real one would release energy by giving off N₂.", "Technetium has no stable isotope, so this crystal is radioactive.", "The gap in r²SCAN is typically 20 to 30% too narrow, by our tests."], "structure": {"cell": {"a": 8.42, "b": 5.829, "c": 5.627}, "sites": [["K", "2a", 0, 0.2173, 0], ["Ca", "4b", 0.248, 0.2962, 0.4872], ["Tc", "2a", 0, 0.8037, 0.4608], ["N", "2a", 0, 0.1092, 0.5103], ["N", "2a", 0, 0.7614, 0.1447], ["N", "4b", 0.1813, 0.6793, 0.5788]], "relaxed_in": "r²SCAN", "before_relaxation": {"source": "a calculated one from the Alexandria database", "space_group": "Pmn2_1", "cell": {"a": 8.228, "b": 6.044, "c": 5.803}, "sites": [["K", "2a", 0, 0.1869, 0], ["Ca", "4b", 0.2464, 0.3079, 0.4844], ["Tc", "2a", 0, 0.8013, 0.4665], ["N", "2a", 0, 0.1014, 0.5135], ["N", "2a", 0, 0.755, 0.156], ["N", "4b", 0.1842, 0.6763, 0.5874]]}}, "values": {"formation_energy_eV_per_atom": -0.792, "energy_above_hull_meV_per_atom": 0, "cohesive_energy_eV_per_atom": 4.6, "band_gap_eV": 2.62, "gap_is_direct": false, "least_direct_gap_eV": 2.75, "density_g_per_cm3": 3.29, "volume_Å3_per_atom": 17.26, "magnetic_order": "none", "dimensions_of_bonding": 3, "is_polar": true, "nearest_neighbours_Å": {"Tc–N": 1.8, "Ca–N": 2.32, "K–N": 2.78}, "neighbours": {"K": "6 N at 2.78 to 3.27 Å [2 more N at 3.90 Å]", "Ca": "4 N (1 at 2.32, 2 at 2.36 and 1 at 2.38 Å) [CaN₄, with angles of 99 to 136°]", "Tc": "4 N (2 at 1.80 and 2 at 1.82 Å) [TcN₄ tetrahedron, angles 107 to 114°]", "N1": "1 Tc at 1.80 Å, 2 Ca at 2.36 Å and 2 K at 2.83 and 2.94 Å", "N2": "1 Tc at 1.80 Å, 2 Ca at 2.32 Å and 2 K at 2.78 and 3.27 Å", "N3": "1 Tc at 1.82 Å, 2 Ca at 2.36 and 2.38 Å and 1 K at 2.79 Å"}, "shortest_distances_of_other_pairs_Å": {"Ca–Tc": 3.46, "K–Ca": 3.48, "K–Tc": 3.54, "Ca–Ca": 3.68}, "lowest_mixture_of_other_formulas": [{"formula": "Ca3TcN4", "space_group": "Pmn2_1", "share_of_atoms": 0.571, "formation_energy_eV_per_atom": -0.94, "structure_is_from": "OQMD"}, {"formula": "K3TcN3", "space_group": "P2_1/c", "share_of_atoms": 0.25, "formation_energy_eV_per_atom": -0.389, "structure_is_from": "Alexandria"}, {"formula": "Ca2TcN3", "space_group": "C2/c", "share_of_atoms": 0.107, "formation_energy_eV_per_atom": -0.889, "structure_is_from": "Alexandria"}, {"formula": "KN3", "space_group": "I4/mcm", "share_of_atoms": 0.071, "formation_energy_eV_per_atom": -0.191, "structure_is_from": "the Materials Project"}], "energy_above_that_mixture_meV_per_atom": -49}, "notes_on_the_results": {"notes": ["DFT reaches this structure both by itself and after a learned potential has taken the relaxation's first steps. No distortion of lower symmetry was looked for, except any that an order of spins or orbitals brings, so the crystal may be unstable against one.", "Through its 4 N, Ca shares corners with 4 Ca (Ca–N–Ca 102 to 132°) and 4 Tc. Through its 4 N, Tc shares corners with 8 Ca. That count leaves out K.", "No moments survive from a start with parallel spins.", "The band gap is indirect, from Γ to the zone-boundary point k = (0.5, 0.5, 0.5). The least direct gap lies at the zone-boundary point k = (0.5, 0.5, 0.5). Here k is in the reciprocal axes of the conventional cell."]}, "run_times": {"relaxation_and_ground_state": ["The learned potential PET-MAD, first guess at the structure, which DFT may not use (16 atoms): 12 s on 4 vCPUs (AMD EPYC).", "r²SCAN single point, 3 runs (16 atoms): from 21 s (36 k-points, spin-polarised) to 48 s (150 k-points) on 4 vCPUs (Intel Xeon), summing to 93 s.", "r²SCAN relaxation, 3 runs (16 atoms): from 16 s (36 k-points, 2 steps) to 36 s (36 k-points, 9 steps) on 4 vCPUs (Intel Xeon), summing to 73 s.", "r²SCAN single point with band energies (16 atoms, 36 k-points, bands at 72 k-points): 14 s on 16 vCPUs (Intel Xeon).", "r²SCAN single point with band energies, 2 runs (16 atoms, 36 k-points): 17 s (bands at 7 k-points) and 29 s (bands at 17 k-points) on 4 vCPUs (Intel Xeon).", "Together these used 19 vCPU-minutes."]}}